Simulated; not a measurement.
{"formula": "UMoC2", "space_group": "Pnma", "property": "magnetic ground state among collinear orders", "method": {"name": "r²SCAN", "program": "dft", "known_error": "On compounds of Ce, Yb and the actinides in our tests, it told rightly whether a magnet has a net moment or is an antiferromagnet in 29 of 41, and gave moments to 30 of 43 that have no magnetic order."}, "notes": ["The moments are spins alone, and a site's is that within a sphere whose radius is about 0.4 of its atom's shortest bond.", "A label such as C1 counts that element's sites, in the structure's order.", "The values with spin–orbit coupling rest on a further run, with no atom moved and the spins started along c. All the others leave it out.", "A partly filled 5f shell has several states in r²SCAN, and a calculation can end in one that is up to 0.1 eV per atom above the lowest, with another gap and another ranking of the magnetic orders. In our tests, r²SCAN's volumes for metals with moments on uranium ran from 4% too small to 7% too large. In our tests against measurement, r²SCAN bound uranium's carbides too weakly, by 0.05 to 0.3 eV per atom, and most where they have least carbon.", "The moments on uranium are the spins alone, without the orbital moment, which opposes the spin and is usually as large or larger. The real moments on uranium, and their order, may be quite different, and in many such metals they vanish.", "DFT can miss strong correlation in the 5f bands of uranium, so the real states at the Fermi level may be quite different.", "r²SCAN can give a metal moments that are too large, or that the real one lacks, and can choose the wrong order."], "caution": "Some of these results are doubtful; see the notes after them.", "values": {"magnetic_order": "antiferromagnetic", "kind_of_order_is_decided_in_this_method": true, "net_moment_μB_per_formula_unit": 0.0, "site_moments_μB": {"U": [0.95, -0.95, 0.89, -0.89], "Mo": [0.03, -0.03, 0.0], "C1": [0.06, -0.06, 0.02, -0.02], "C2": [0.04, -0.04]}, "with_spin_orbit": {"sizes_of_spin_moments_μB": {"U": 0.75}}, "without_it_on_the_same_k_points": {"sizes_of_spin_moments_μB": {"U": 0.92}}, "list_of_orders": [{"order": "the ground state's order (spins opposed in none of the U–U pairs at 3.25 Å, none at 3.63 Å and half at 3.70 Å)", "energy_meV_per_magnetic_atom": -5.1}, {"order": "spins opposed in none of the U–U pairs at 3.25 Å, all at 3.63 Å and all at 3.70 Å", "energy_meV_per_magnetic_atom": -1.9}, {"order": "spins opposed in none of the U–U pairs at 3.25 Å, none at 3.63 Å and all at 3.70 Å", "energy_meV_per_magnetic_atom": -1.8}, {"order": "parallel spins", "energy_meV_per_magnetic_atom": 0}, {"order": "spins opposed in all of the U–U pairs at 3.25 Å, half at 3.63 Å and none at 3.70 Å", "energy_meV_per_magnetic_atom": 74}]}, "structure": {"cell": {"a": 5.689, "b": 3.248, "c": 10.977}, "sites": [["U", "4c", 0.0791, 0.25, 0.1421], ["Mo", "4c", 0.4217, 0.25, 0.8986], ["C", "4c", 0.1656, 0.25, 0.7549], ["C", "4c", 0.2474, 0.25, 0.4915]], "relaxed_in": "r²SCAN", "starting_structure": "a measured one from the Crystallography Open Database"}, "ground_state": {"method": "r²SCAN", "program": "dft", "energy_above_hull_meV_per_atom": 0}, "notes_on_the_results": {"notes": ["By their coarse meshes of k-points, the list's energies can be several meV off.", "Spins are parallel out to 3.63 Å, and opposed in half of the U–U pairs at 3.70 Å and in half at 4.92 Å.", "This is the lowest state found from 12 collinear starts. The list's distances and energies, per U, are from rougher runs with fewer k-points, on the structure relaxed from parallel spins. With the two compared states relaxed and with the full k-points, this state lies 4.7 meV per U below parallel spins. The list leaves out further states, from +1.4 up.", "Spin–orbit coupling takes the ground state's density of states at the Fermi level from 0.61 to 0.76 per eV per atom."]}}